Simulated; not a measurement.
{"formula": "Rb5SiO4(OH)", "space_group": "C2/m", "property": "phonon spectrum", "method": {"name": "harmonic phonons by finite displacements in r²SCAN", "program": "The DFT code for the forces and phonopy 4.13 for the interpolation, with our own scripts for the force constants and sums", "known_error": "In our tests of r²SCAN on insulators without moments, the highest optical frequency at Γ, without any longitudinal shift, was typically 1.3% from the measured one (91 crystals) and the entropy at 298 K 1.2% (62), with nine in ten within about 6 and 4%, but one soft polar mode was 30% too low."}, "notes": ["The force constants are from frozen waves at 6 distinct wavevectors, on a superlattice that is at least 13 Å across.", "The LO–TO splitting is from Born charges and ε∞ found by perturbation theory with r²SCAN.", "The sums over the modes are given whether or not the crystal survives to each temperature, and leave out anharmonicity and thermal expansion.", "An instability between the calculated wavevectors could be missed, as could a weak one to a uniform strain.", "The Debye temperature is that of a Debye spectrum with the same mean frequency, and can lie far from the usual one, which rests on the sound waves.", "The dispersion's lines are in the reciprocal axes of the conventional cell, and run from Γ up to the wave that doubles the primitive cell. A point with * is interpolated, which is least sure for the lowest branches, and can make a real mode imaginary. At ζ = 0 the longitudinal modes have their shift for that direction.", "Wavevectors q are in the reciprocal axes of the conventional cell. After ≡ comes the shortest equivalent one.", "The remaining notes are on the crystal's structure and ground state.", "The gap in r²SCAN is typically 20 to 30% too narrow, by our tests."], "values": {"has_imaginary_modes": false, "highest_frequency_cm-1": 3785, "optical_frequencies_at_gamma_cm-1": [37, 48, 50, 56, 58, 60, 63, 65, 68, 80, 80, 81, 82, 89, 90, 92, 93, 98, 100, 102, 104, 105, 105, 107, 111, 113, 116, 136, 137, 138, 143, 145, 153, 156, 157, 166, 170, 171, 174, 188, 195, 209, 209, 209, 212, 342, 344, 358, 372, 455, 468, 481, 483, 483, 488, 491, 505, 533, 548, 778, 778, 830, 831, 841, 847, 855, 885, 3784, 3785], "frequencies_at_zone_boundary_cm-1": {"q = (0, 0, 1/2)": [18, 28, 32, 32, 48, 54, 55, 55, 56, 58, 64, 71, 74, 74, 76, 83, 84, 91, 95, 97, 100, 102, 102, 102, 102, 103, 113, 113, 114, 124, 134, 140, 143, 146, 151, 155, 156, 166, 168, 169, 170, 175, 193, 195, 209, 211, 231, 237, 340, 346, 360, 369, 456, 477, 482, 485, 488, 490, 496, 512, 532, 547, 778, 778, 830, 831, 848, 848, 885, 886, 3784, 3785], "q = (1, 0, 0) ≡ (0, 1, 0)": [37, 39, 46, 50, 54, 55, 57, 57, 64, 67, 67, 75, 77, 79, 80, 84, 87, 88, 89, 93, 97, 97, 98, 103, 109, 110, 116, 118, 118, 127, 130, 141, 143, 144, 149, 150, 156, 161, 165, 169, 170, 178, 189, 191, 202, 221, 224, 225, 340, 350, 350, 363, 457, 463, 483, 489, 490, 491, 494, 505, 508, 541, 777, 778, 833, 845, 852, 859, 865, 872, 3785, 3785], "q = (1, 0, 1/2) ≡ (0, 1, 1/2)": [38, 46, 51, 52, 52, 57, 58, 59, 62, 66, 71, 71, 73, 77, 78, 83, 88, 91, 92, 93, 97, 98, 100, 103, 103, 110, 112, 117, 117, 128, 137, 140, 144, 146, 148, 151, 154, 157, 161, 169, 169, 175, 189, 191, 208, 220, 222, 226, 339, 350, 354, 359, 457, 467, 478, 490, 491, 492, 493, 504, 508, 541, 777, 779, 834, 845, 851, 862, 864, 870, 3785, 3785], "q = (1/2, 1/2, 1/2)": [39, 45, 50, 54, 54, 57, 58, 60, 63, 69, 73, 74, 77, 77, 80, 82, 82, 86, 91, 93, 95, 98, 104, 104, 106, 108, 109, 114, 117, 125, 139, 140, 141, 144, 146, 150, 158, 168, 169, 172, 178, 182, 184, 185, 209, 211, 217, 232, 342, 352, 358, 369, 458, 468, 479, 480, 487, 492, 492, 498, 532, 544, 778, 780, 833, 842, 850, 855, 875, 877, 3785, 3785], "q = (1/2, 1/2, 0)": [39, 45, 45, 50, 50, 57, 65, 65, 67, 69, 70, 74, 74, 76, 80, 82, 85, 87, 88, 93, 99, 100, 101, 102, 106, 110, 112, 114, 119, 122, 134, 139, 143, 146, 146, 150, 161, 167, 170, 171, 178, 180, 186, 188, 198, 214, 220, 232, 346, 349, 359, 369, 458, 467, 482, 483, 483, 486, 496, 498, 532, 544, 778, 779, 833, 841, 842, 865, 872, 877, 3785, 3785]}, "dispersion_cm-1": {"(ζ, 0, 0)": {"ζ = 0": [0, 0, 0, 37, 48, 50, 56, 58, 60, 63, 66, 68, 80, 80, 81, 82, 89, 90, 92, 93, 98, 100, 102, 104, 105, 105, 107, 111, 113, 116, 136, 137, 138, 145, 149, 153, 156, 166, 170, 171, 172, 174, 195, 209, 209, 209, 212, 254, 343, 344, 358, 372, 455, 470, 481, 483, 488, 491, 492, 507, 540, 548, 778, 778, 830, 831, 843, 847, 885, 894, 3784, 3785], "ζ = 1/2*": [35, 42, 46, 52, 53, 61, 61, 65, 68, 70, 70, 73, 74, 76, 79, 80, 80, 89, 89, 94, 97, 99, 100, 104, 108, 109, 110, 115, 120, 124, 132, 140, 142, 144, 149, 150, 160, 168, 168, 171, 178, 181, 187, 190, 196, 214, 214, 239, 347, 350, 356, 367, 458, 468, 481, 482, 484, 490, 494, 500, 533, 544, 779, 780, 831, 842, 848, 864, 865, 880, 3785, 3785], "ζ = 1": [37, 39, 46, 50, 54, 55, 57, 57, 64, 67, 67, 75, 77, 79, 80, 84, 87, 88, 89, 93, 97, 97, 98, 103, 109, 110, 116, 118, 118, 127, 130, 141, 143, 144, 149, 150, 156, 161, 165, 169, 170, 178, 189, 191, 202, 221, 224, 225, 340, 350, 350, 363, 457, 463, 483, 489, 490, 491, 494, 505, 508, 541, 777, 778, 833, 845, 852, 859, 865, 872, 3785, 3785]}, "(0, ζ, 0)": {"ζ = 0": [0, 0, 0, 37, 48, 50, 56, 58, 60, 63, 65, 68, 80, 80, 81, 82, 89, 90, 92, 95, 98, 100, 102, 104, 105, 107, 107, 111, 113, 116, 136, 137, 143, 145, 150, 156, 157, 166, 170, 171, 173, 181, 188, 209, 209, 209, 212, 237, 342, 344, 358, 372, 455, 468, 483, 483, 488, 489, 491, 505, 533, 548, 778, 778, 830, 841, 847, 855, 870, 885, 3784, 3785], "ζ = 1/2*": [25, 26, 48, 48, 50, 50, 55, 58, 58, 66, 69, 70, 73, 77, 81, 82, 87, 89, 91, 96, 98, 100, 101, 105, 107, 109, 110, 113, 117, 118, 132, 140, 146, 147, 147, 154, 156, 164, 168, 170, 171, 178, 189, 199, 206, 216, 217, 231, 340, 347, 354, 368, 456, 465, 482, 485, 486, 490, 496, 506, 520, 545, 778, 778, 831, 844, 851, 857, 865, 880, 3785, 3785], "ζ = 1": [37, 39, 46, 50, 54, 55, 57, 57, 64, 67, 67, 75, 77, 79, 80, 84, 87, 88, 89, 93, 97, 97, 98, 103, 109, 110, 116, 118, 118, 127, 130, 141, 143, 144, 149, 150, 156, 161, 165, 169, 170, 178, 189, 191, 202, 221, 224, 225, 340, 350, 350, 363, 457, 463, 483, 489, 490, 491, 494, 505, 508, 541, 777, 778, 833, 845, 852, 859, 865, 872, 3785, 3785]}, "(0, 0, ζ)": {"ζ = 0": [0, 0, 0, 37, 48, 51, 56, 58, 60, 63, 66, 68, 80, 80, 81, 82, 89, 90, 92, 93, 98, 100, 102, 104, 105, 105, 108, 111, 113, 116, 137, 138, 143, 145, 153, 154, 156, 166, 169, 170, 171, 174, 195, 207, 209, 209, 212, 244, 343, 344, 358, 372, 455, 481, 482, 483, 488, 491, 495, 512, 533, 548, 778, 778, 830, 831, 847, 849, 885, 886, 3784, 3785], "ζ = 1/4*": [11, 15, 27, 36, 43, 51, 52, 57, 60, 63, 67, 70, 74, 78, 81, 83, 84, 91, 93, 94, 98, 100, 102, 103, 103, 104, 113, 113, 115, 118, 135, 139, 143, 146, 152, 154, 156, 166, 168, 170, 170, 174, 195, 198, 209, 211, 222, 242, 341, 345, 359, 371, 456, 478, 482, 485, 488, 490, 496, 512, 533, 548, 778, 778, 829, 831, 847, 848, 885, 886, 3784, 3785], "ζ = 1/2": [18, 28, 32, 32, 48, 54, 55, 55, 56, 58, 64, 71, 74, 74, 76, 83, 84, 91, 95, 97, 100, 102, 102, 102, 102, 103, 113, 113, 114, 124, 134, 140, 143, 146, 151, 155, 156, 166, 168, 169, 170, 175, 193, 195, 209, 211, 231, 237, 340, 346, 360, 369, 456, 477, 482, 485, 488, 490, 496, 512, 532, 547, 778, 778, 830, 831, 848, 848, 885, 886, 3784, 3785]}}, "density_of_states": {"bin_width_cm-1": 200, "percent_of_modes": [61, 11, 14, 3, 8, 0, 0, 0, 0, 0, 0, 0, 0, 0, 0, 0, 0, 0, 3]}, "mean_frequency_cm-1": 363, "mean_frequency_by_element_cm-1": {"Rb": 88, "H": 1518, "Si": 560, "O": 367}, "debye_temperature_of_the_mean_frequency_K": 697, "widest_gap_cm-1": 2889, "branch_groups": [{"branches": 48, "range_cm-1": [0, 254], "kinetic_energy_percent": {"Rb": 62, "O": 33}}, {"branches": 4, "range_cm-1": [339, 372], "kinetic_energy_percent": {"O": 99}}, {"branches": 10, "range_cm-1": [455, 548], "kinetic_energy_percent": {"O": 49, "H": 38, "Si": 13}}, {"branches": 2, "range_cm-1": [777, 780], "kinetic_energy_percent": {"O": 99}}, {"branches": 6, "range_cm-1": [829, 895], "kinetic_energy_percent": {"O": 52, "Si": 48}}, {"branches": 2, "range_cm-1": [3784, 3785], "kinetic_energy_percent": {"H": 94}}], "zero_point_energy_meV_per_atom": 67.5, "vibrational_free_energy_meV_per_atom": {"50 K": 67, "100 K": 62, "200 K": 44, "298 K": 16, "600 K": -106, "1000 K": -323}, "vibrational_entropy_J_per_K_mol_atoms": {"50 K": 4.7, "100 K": 12.2, "200 K": 23.1, "298 K": 30.7, "600 K": 45.9, "1000 K": 57.9}, "isochoric_heat_capacity_J_per_K_mol_atoms": {"50 K": 7.9, "100 K": 13.4, "200 K": 18.0, "298 K": 20.3, "600 K": 22.9, "1000 K": 23.8}, "isochoric_specific_heat_at_298_K_J_per_g_K": 0.453, "mean_on_site_force_constant_N_per_m": {"Rb": 47, "H": 277, "Si": 675, "O": 229}, "rms_displacement_along_one_axis_at_298_K_Å": {"Rb": 0.138, "H": 0.238, "Si": 0.1, "O": 0.135}, "rms_displacement_along_one_axis_at_0_K_Å": {"Rb": 0.051, "H": 0.169, "Si": 0.046, "O": 0.07}, "rms_displacement_by_axis_at_298_K_Å": {"Rb": {"a": 0.135, "b": 0.143, "c": 0.138}, "H": {"a": 0.228, "b": 0.158, "c": 0.31}, "Si": {"a": 0.094, "b": 0.108, "c": 0.099}, "O": {"a": 0.13, "b": 0.14, "c": 0.136}}}, "structure": {"cell": {"a": 7.381, "b": 10.773, "c": 11.957, "beta": 106.26}, "sites": [["Rb", "4g", 0, 0.1924, 0], ["Rb", "4i", 0.2311, 0, 0.4694], ["Rb", "4i", 0.2874, 0, 0.8969], ["Rb", "8j", 0.1526, 0.2598, 0.3017], ["H", "4h", 0, 0.2879, 0.5], ["Si", "4i", 0.3294, 0, 0.1957], ["O", "4h", 0, 0.1985, 0.5], ["O", "4i", 0.1084, 0, 0.2019], ["O", "4i", 0.4783, 0, 0.3276], ["O", "8j", 0.1303, 0.3753, 0.875]], "relaxed_in": "r²SCAN", "starting_structure": "a calculated one from the Materials Project"}, "ground_state": {"method": "r²SCAN", "program": "dft", "energy_above_hull_meV_per_atom": 0, "magnetic_order": "none"}, "notes_on_the_results": {"notes": ["The optical frequencies at Γ are without the shift of the longitudinal modes, which takes none above the highest.", "The zone's boundary is listed only where a wave doubles the cell. The softest mode there has 74% of its kinetic energy on Rb and 18% on O, and moves the atoms mostly along b. H moves furthest."]}, "run_times": {"this_property": ["r²SCAN single point, 182 runs: from 9 s (24 atoms, 4×4×4 k-mesh) to 49 s (48 atoms, 32 k-points) on 16 vCPUs (AMD EPYC), summing to 90 min.", "r²SCAN DFPT permittivity and Born charges with their ground state (24 atoms, 24 k-points, further k-points of its own for the field's response): 26 s on 16 vCPUs (AMD EPYC).", "phonopy, phonon spectrum and thermal properties from given force constants (24 atoms): 5 s on 4 vCPUs (AMD EPYC).", "phonopy, phonon density of states from given force constants (24 atoms): 3 s on 4 vCPUs (AMD EPYC).", "phonopy, phonon dispersion from given force constants (24 atoms): 1 s on 4 vCPUs (AMD EPYC).", "Together these used 24 vCPU-hours."]}}